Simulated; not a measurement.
{"formula": "Zr4AgAuC2", "space_group": "Amm2", "property": "optical response and colour of a metal", "method": {"name": "r²SCAN", "program": "dft", "known_error": "In our tests on 21 metals, its reflectance near 633 nm missed the measured one by 4 percentage points in the median, but by 19 to 28 in copper, TiN and AuAl₂, and in an earlier test by 38 in VN."}, "notes": ["The spectrum is that of independent particles, without local fields or spin–orbit coupling. The free electrons' damping isn't calculated, but taken as 0.1 eV. The transitions between bands are smeared by 0.1 eV, and their lifetimes, which would smooth peaks and dips, are left out.", "A reflectance is a flat surface's at normal incidence, and the colour is that of its mirror reflection in daylight. They and ε are means over polarisations. The film is free-standing and has that mean ε, and the sunlight is AM1.5G. The sphere is far smaller than the wavelength, and a value for a range is a mean over photon energy.", "The lowest plasmon is taken as the first energy at which ε₁ rises through zero with an ε₂ under 2, or under 5 if that zero is sharp. The strongest peak of energy loss can lie far higher. Over 8 eV ε₁ often grazes zero, so the plasmon can be many eV wide, and another zero could have counted. Its energy hasn't been tested against measurement."], "values": {"unscreened_plasma_energy_of_free_electrons_eV": 3.1, "least_unscreened_plasma_energy_over_polarisations_eV": 2.67, "polarisation_of_plasmon_and_onset": "along b", "lowest_plasmon_eV": 15.34, "interband_onset_eV": null, "reflectance_percent": {"450 nm": 42, "550 nm": 47, "633 nm": 51, "650 nm": 51}, "permittivity_at_633_nm": {"ε1": 1.7, "ε2": 19}, "interband_ε2": {"0.5 eV": 55, "0.75 eV": 34, "1 eV": 29, "1.25 eV": 21, "1.5 eV": 20, "2 eV": 18, "3 eV": 11, "5 eV": 9.2}, "colour_CIELAB": {"L*": 74, "a*": 3, "b*": 6, "C*": 7}, "sunlight_absorbed_by_an_opaque_piece_percent": 48, "daylight_through_a_10_nm_film_percent": 31, "width_of_hyperbolic_range_eV": 0.0, "absorption_of_a_small_sphere_in_water_um2_per_um3": {"400 to 700 nm": 17, "700 to 1350 nm": 6.2}, "mean_interband_ε2_from_800_to_2500_nm": 30}, "structure": {"cell": {"a": 4.699, "b": 3.279, "c": 17.376}, "sites": [["Zr", "2a", 0, 0, 0], ["Zr", "2a", 0, 0, 0.1835], ["Zr", "2b", 0.5, 0, 0.3929], ["Zr", "2b", 0.5, 0, 0.5779], ["Ag", "2a", 0, 0, 0.8326], ["Au", "2b", 0.5, 0, 0.7457], ["C", "2a", 0, 0, 0.5922], ["C", "2b", 0.5, 0, 0.9843]], "relaxed_in": "r²SCAN", "starting_structure": "a calculated one from the Open Quantum Materials Database"}, "ground_state": {"method": "r²SCAN", "program": "dft", "energy_above_hull_meV_per_atom": 17, "magnetic_order": "none"}, "notes_on_the_results": {"notes": ["The free electrons' plasma energy is 3.10 eV (3.0 along a, 3.6 along b and 2.7 along c). The plasmon is given for light polarised along b, where the crystal conducts best. That polarisation's ε₁ first rises through zero at 0.88 eV, but with an ε₂ of 36 that is too damped to count as a plasmon. The lowest zero that is sharp, or has little loss, is the plasmon at 15.34 eV.", "For light polarised along b, the ε₂ of the transitions between bands is already over 1 at 0.3 eV, the lowest energy that is looked at, so no onset is given. A clear window, in which it stays under 1 just above the plasmon, is looked for only where the plasmon lies under 5 eV.", "At 633 nm, by axis, ε is 3.6 + 20i along a, −2.0 + 18i along b and 3.7 + 18i along c. Depending on the polarisation, it reflects 51% along a, 54% along b and 49% along c, a contrast of 6 points by the unrounded values.", "The absorption of a small sphere of it in water has no strong, clear peak between 0.5 and 5 eV, but rises to 43 μm² per μm³ by 5 eV. The sphere's plasmon needs ε₁ near −3.5 and a small ε₂.", "From 0.89 eV to 2.38 eV, ε₁ is negative for one polarisation and positive for another, and that is the widest of several such stretches. But to count as hyperbolic it has to be larger in size than ε₂ in both, and no such range is 0.05 eV wide. Within that stretch it comes nearest at 1.20 eV, where ε is 9.8 + 13i along a, −8.5 + 32i along b and −3.2 + 23i along c."]}, "run_times": {"this_property": ["r²SCAN single point with independent-particle optics (8 atoms, 450 k-points, 225-point k-mesh for the optics, 109 bands, k·p interpolation between the k-points): 80 s on 4 vCPUs (AMD EPYC)."]}}